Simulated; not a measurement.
{"formula": "Tb3CuSnS7", "space_group": "P6_3", "property": "point defect", "of": {"defect": "Mg on Cu's site"}, "method": {"name": "r²SCAN supercell at one k-point, searched from several starting structures in PBEsol, corrected for its size, and set against HSE06's band edges", "program": "VASP 6.6.1, with our DFT code for the band edges and the permittivity, and pydefect 0.10.1 for the correction"}, "notes": ["Charges from +1 to −1 were calculated, in a supercell of 48 atoms whose images lie 9.8 Å apart. There, at one mean-value k-point, away from Γ, VASP relaxed ten defect structures with PBEsol, and then, with r²SCAN, the best at each charge that the defect held. A relaxation stops, often at its first step in the second functional, once it is predicted to gain under 4 meV more in the first or 8 meV in the second, and that gain is counted. One that runs out of steps may have up to 50 meV left. The size correction (after Kumagai and Oba) uses a static permittivity of 14.5 to 15.6 by axis.", "This Mg has its usual valence at a charge of +1, so at −1 the last electrons may be trapped on the host's atoms beside it, or lie in its own 3s shell. Only the nearest neighbours are listed, so longer bonds may be left out. HSE06 often makes so wide a gap too narrow, by a few tenths of an eV or, in the widest, by over 2 eV, so levels may lie further from one edge or both than is given, and one just inside the true gap may be missed. The edges' error also passes into the formation energies of charged states, and of those with a shallow or localised carrier.", "The remaining notes are on the crystal's structure and ground state.", "Tb is calculated as trivalent, with its 4f electrons held in the core, so their moment and levels are left out. Its PAW file is pslibrary's, regenerated with an added f projector that was set by agreement with VASP.", "r²SCAN puts Cu's and Ag's filled d levels too high, so such a compound's gap is typically 0.6 to 1.1 eV too narrow, and can close.", "The ground state's values with spin–orbit coupling are our DFT code's without it, plus the changes that VASP finds in r²SCAN, since our DFT code can't add it with our PAW files that hold 4f electrons in the core."], "caution": "Some of these results are doubtful; see the notes after them.", "structure": {"cell": {"a": 9.756, "c": 6.251}, "sites": [["Tb", "6c", 0.1522, 0.3601, 0], ["Cu", "2a", 0, 0, 0.1122], ["Sn", "2b", "1/3", "2/3", 0.4342], ["S", "2b", "1/3", "2/3", 0.815], ["S", "6c", 0.0829, 0.5615, 0.2555], ["S", "6c", 0.1152, 0.2604, 0.5802]], "relaxed_in": "r²SCAN", "starting_structure": "a calculated one from the Materials Project"}, "values": {"host_band_gap_eV": 2.56, "stable_charges": [1, -1], "further_charges_may_be_stable": true, "transition_levels": [{"charges": "+1/-1", "above_valence_band_eV": 2.09, "below_conduction_band_eV": 0.47}], "formation_energy_with_fermi_level_at_valence_band_top_eV": {"+1": -0.24, "-1": 3.94}, "formation_energy_with_fermi_level_in_mid_gap_eV": 1.04, "growth_for_these_energies": {"favours_the_defect": "most", "chemical_potentials_from_elements_at_0_K_eV": {"Mg": -3.08, "Cu": -0.34}, "in_equilibrium_with": ["solid SnS₂ from the Materials Project", "solid Cu₃SnS₄ from Alexandria", "solid Cu₂MgSn₃S₈ (structure by analogy)"]}}, "ground_state": {"method": "r²SCAN", "program": "our DFT code", "energy_above_hull_meV_per_atom": 1, "magnetic_order_without_4f_moments": "none"}, "notes_on_the_results": {"notes": ["Aligned by the mean electrostatic potential, HSE06's valence-band top lies 0.52 eV below r²SCAN's, and its conduction-band bottom 0.17 eV above r²SCAN's, whose gap is 1.88 eV with the supercell's settings. These values leave out spin–orbit coupling, which hardly changes the ground state's gap. The 4f electrons of Tb are held in the core, so any band edge, level or trapping that they would bring is left out. Unless it is said below, a deep level stays put while those edges move, so its depth changes by that edge's shift.", "The level (+1/−1) takes more than one electron at once, but there the charge 0 lies 0.04 eV higher with its electron self-trapped (and its self-interaction taken out), so near that a negative U isn't shown.", "At a charge of +1, it has 6 S at 2.45 to 2.91 Å and 1 Cu at 2.63 Å, where Cu had 3 S at 2.21 Å, and lies 1.0 Å off the site. At a charge of −1, it has 6 S at 2.44 to 2.83 Å and 1 Cu at 2.66 Å, where Cu had 3 S at 2.21 Å, and lies 1.1 Å off the site.", "These energies put the crystal 1 meV per atom above its competing phases of other formulas, which is within the functional's error, so it is taken as level with them, which narrows the chemical potentials' range or fixes them.", "The following capture's numbers are only for information, and aren't settled, since one of its two states is never stable. At a charge of 0 the defect can capture a hole from the valence-band top, which frees 2.13 eV. The atoms then move, by 2.6 amu^½ Å in mass-weighted distance, and give 0.57 eV to phonons, so the emission peaks at 1.56 eV. Of that relaxation, 0.10 eV is the correction for the cell's size, mostly for the ions' polarisation beyond it. The motion and its forces are only those within the cell. By the forces that set off that motion, the phonons' mean energy is 33 meV, and so the Huang–Rhys factor is 17. That makes the band 0.32 eV wide at half its height in the cold, and 0.43 eV at 300 K. The two states' parabolas cross 1.1 eV up, which is the classical barrier to capture without light. Any error in HSE06's gap passes into these energies. This capture is at the level (+1/0), 2.13 eV above the valence-band top and 0.44 eV below the conduction-band bottom. That isn't among the levels above, since the state at a charge of 0 misses being stable by 0.04 eV where it comes nearest. In that state the electron traps itself. 30% of its orbital is on one Sn, with 43% in all on four S nearby. The Sn's 4 bonds to S, of 2.40 Å, lengthen by between 0.09 and 0.18 Å.", "With the Fermi level at the valence-band top, the formation energy is 1.89 eV at a charge of 0. By these runs that charge is never stable.", "With the Fermi level less than 0.24 eV above the valence-band top its energy is below zero, so it would form until it had pushed the Fermi level back."], "on_the_method": {"known_error": "Twenty donors' levels were 0.15 eV from measured ones on average, but the seven deeper than 0.1 eV were 0.4 off and the worst 1.4; formation energies were 0.5 eV off for Schottky and Frenkel pairs, nearly all in halides, and a like calculation of neutral oxygen vacancies was 0.8 eV off."}}, "run_times": {"this_property": ["Our DFT code, r²SCAN single point (24 atoms, 36 k-points): 23 s on 4 vCPUs (AMD EPYC).", "Our DFT code, HSE06 single point with band energies (24 atoms, 36 k-points, bands at 1 k-point): 4.8 min on 16 vCPUs (AMD EPYC).", "Our DFT code, r²SCAN single point with band energies (24 atoms, 45 k-points, bands at 4 k-points): 35 s on 4 vCPUs (AMD EPYC).", "Our DFT code, r²SCAN DFPT Γ-point phonons, permittivity and Born charges with their ground state (24 atoms, 45 k-points, 288-point k-mesh for the field's response in a reduced basis): 32 min on 16 vCPUs (AMD EPYC).", "pydefect, finite-size charge corrections, 12 runs: 2 to 3 s each on 4 vCPUs (Intel Xeon), summing to 28 s.", "Its runs, timed or not, include those on the perfect crystal, and any on an element, but not those behind its hull of competing phases."]}}